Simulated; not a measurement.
{"series": "the step X–H → bare X + H in a nearby bond (X is the site's own atom), at the dangling bonds in a stack of Al₂O₃ on As-terminated In₀.₅Ga₀.₅As(001)", "what_changes": "the site", "about": "These values are gathered from the members' own records, and the series may have further members that aren't given here. A pair of members is compared in the methods that have both. The methods disagree on it if two put it in opposite orders, each by more than any stated margin, and it's otherwise too close to tell if one is within that margin. Signs are counted likewise. A percentage is null where the mean size is within the margin. Agreement between methods doesn't show that they're right.", "quantities": [{"quantity": "the barrier from the start, in eV", "methods_and_checks": ["Plane-wave PAW DFT, with waves that fade out about a cutoff of 510 eV and end at 561, the one k-point (¼, ¼, ¼) and 0.01 eV of Gaussian smearing. A learned potential proposed each route, and r²SCAN and HSE06 each relaxed its ends and its elastic band, unless a member's note says otherwise. The other hybrids are single points on HSE06's path, and the other functionals on r²SCAN's. Each member has its own lowest route, so the partner atoms can differ, as well as what the series changes. A route has a start and an end. Each is this route's own local minimum, with the reactants or the products side by side, and their lowest form can lie well under it. Against 10 measured activation energies of H₂'s reaction with dangling bonds and of the H's loss, with zero-point terms, HSE06 was 0.35 eV off on average (16% of their size). That missed our marks, but beat predicting no change between like cases. The others' mean misses were: HISS 0.36 eV (17%), r²SCAN 0.39 eV (18%). At the Si and Ge of a channel, its barriers counted from H₂ in the gas were on average 0.33 eV too low (21%), and its energies to free an H atom 0.48 eV too high (18%). Some of the measured barriers count from H₂ dissolved in the oxide, which could move that first error by 0.1 eV (6%) either way. Those are all in Si, SiGe, SiC or SiO₂, and no other material's, passivant's or step's energy was checked. On Al₂O₃ on As-terminated In₀.₅Ga₀.₅As(001): Its faces' As was allowed to bond to the film's metal but not to O, which sets a large dipole. Seven As atoms there are threefold. In HSE06 the film's bands, and probably its defects' levels with them, lie 1.7 eV lower against the channel than on a cation-terminated (001) face, and the barrier for electrons is 1.1 eV in place of 2.8. Measured barriers are nearer the latter."], "members": [{"member": "a dangling bond on As, backed by one Al, one Ga and one In, at H106, 1.1 Å into the In₀.₅Ga₀.₅As from interface 1, the upper As-terminated (001) face of In₀.₅Ga₀.₅As under Al₂O₃", "note": "In HSE06 and r²SCAN H248 ends on As87 alone, and not midway in a bond.", "HSE06": 1.31, "HISS": 1.5, "r²SCAN": 1.24, "RPBE": 1.08}, {"member": "a dangling bond on As, backed by one Al, one Ga and one In, at H107, 1.0 Å into the In₀.₅Ga₀.₅As from interface 2, the lower As-terminated (001) face of In₀.₅Ga₀.₅As under Al₂O₃", "note": "In HSE06 and r²SCAN H248 ends on As20 alone, and not midway in a bond. In HSE06 the program warned that an end may lie above its minimum, which would make the barrier from it too low. In HSE06 the path passes a well of at least 1.10 eV, so it is more than one step, and only one of its tops was climbed. In HSE06 the path dips at least 0.60 eV under its end on that side of the top, so the barrier from that dip is higher. In r²SCAN another route's end, with the products placed otherwise, lies 0.25 eV under this one's, so the barrier from there is that much higher. The two paths differ in whether Al118–O183 changes, so some of the functionals' spread may come from that.", "HSE06": 1.29, "HISS": 1.43, "r²SCAN": 1.35, "RPBE": 1.3}, {"member": "a dangling bond on As, backed by one As, one Ga and one In, at H105, 1.3 Å into the In₀.₅Ga₀.₅As from interface 1, the upper As-terminated (001) face of In₀.₅Ga₀.₅As under Al₂O₃", "note": "In HSE06 and r²SCAN H248 ends on As104 alone, and not midway in a bond. In HSE06 and r²SCAN the top still has the start's bonds unstretched. They change between other images, where a top of their own wasn't climbed, and could be higher.", "HSE06": 1.23, "HISS": 1.34, "r²SCAN": 1.09, "RPBE": 0.96}, {"member": "a dangling bond on As, backed by one As, one Ga and one In, at H108, 1.4 Å into the In₀.₅Ga₀.₅As from interface 2, the lower As-terminated (001) face of In₀.₅Ga₀.₅As under Al₂O₃", "note": "In HSE06 and r²SCAN H248 ends on As7 alone, and not midway in a bond. In r²SCAN another route's start, with the reactants placed otherwise, lies 0.31 eV under this one's, so the barrier from there is that much higher.", "HSE06": 0.67, "HISS": 0.82, "r²SCAN": 0.55, "RPBE": 0.44}], "agreement": {"margin": 0.05, "all methods": {"on_each_member's_sign": {"agree": 4, "disagree": 0}, "on_each_pair's_order": {"agree": 5, "disagree": 1}}, "HISS against HSE06": {"on_each_member's_sign": {"agree": 4, "disagree": 0}, "on_each_pair's_order": {"agree": 5, "disagree": 0, "too_close_to_tell": 1}, "mean_difference": 0.147, "mean_absolute_difference_as_percent_of_the_mean_size": 13.1, "mean_absolute_difference_in_changes_between_members_as_percent_of_their_mean_size": 12.6}, "r²SCAN against HSE06": {"on_each_member's_sign": {"agree": 4, "disagree": 0}, "on_each_pair's_order": {"agree": 5, "disagree": 0, "too_close_to_tell": 1}, "mean_difference": -0.0675, "mean_absolute_difference_as_percent_of_the_mean_size": 8.7, "mean_absolute_difference_in_changes_between_members_as_percent_of_their_mean_size": 32.8}, "RPBE against HSE06": {"on_each_member's_sign": {"agree": 4, "disagree": 0}, "on_each_pair's_order": {"agree": 5, "disagree": 0, "too_close_to_tell": 1}, "mean_difference": -0.18, "mean_absolute_difference_as_percent_of_the_mean_size": 16.4, "mean_absolute_difference_in_changes_between_members_as_percent_of_their_mean_size": 42.4}}}, {"quantity": "the reverse barrier, in eV", "methods_and_checks": ["Plane-wave PAW DFT, with waves that fade out about a cutoff of 510 eV and end at 561, the one k-point (¼, ¼, ¼) and 0.01 eV of Gaussian smearing. A learned potential proposed each route, and r²SCAN and HSE06 each relaxed its ends and its elastic band, unless a member's note says otherwise. The other hybrids are single points on HSE06's path, and the other functionals on r²SCAN's. Each member has its own lowest route, so the partner atoms can differ, as well as what the series changes. A route has a start and an end. Each is this route's own local minimum, with the reactants or the products side by side, and their lowest form can lie well under it. Against 10 measured activation energies of H₂'s reaction with dangling bonds and of the H's loss, with zero-point terms, HSE06 was 0.35 eV off on average (16% of their size). That missed our marks, but beat predicting no change between like cases. The others' mean misses were: HISS 0.36 eV (17%), r²SCAN 0.39 eV (18%). At the Si and Ge of a channel, its barriers counted from H₂ in the gas were on average 0.33 eV too low (21%), and its energies to free an H atom 0.48 eV too high (18%). Some of the measured barriers count from H₂ dissolved in the oxide, which could move that first error by 0.1 eV (6%) either way. Those are all in Si, SiGe, SiC or SiO₂, and no other material's, passivant's or step's energy was checked. On Al₂O₃ on As-terminated In₀.₅Ga₀.₅As(001): Its faces' As was allowed to bond to the film's metal but not to O, which sets a large dipole. Seven As atoms there are threefold. In HSE06 the film's bands, and probably its defects' levels with them, lie 1.7 eV lower against the channel than on a cation-terminated (001) face, and the barrier for electrons is 1.1 eV in place of 2.8. Measured barriers are nearer the latter."], "members": [{"member": "a dangling bond on As, backed by one Al, one Ga and one In, at H106, 1.1 Å into the In₀.₅Ga₀.₅As from interface 1, the upper As-terminated (001) face of In₀.₅Ga₀.₅As under Al₂O₃", "note": "In HSE06 and r²SCAN H248 ends on As87 alone, and not midway in a bond.", "HSE06": 0.48, "HISS": 0.61, "r²SCAN": 0.43, "RPBE": 0.32}, {"member": "a dangling bond on As, backed by one Al, one Ga and one In, at H107, 1.0 Å into the In₀.₅Ga₀.₅As from interface 2, the lower As-terminated (001) face of In₀.₅Ga₀.₅As under Al₂O₃", "note": "In HSE06 and r²SCAN H248 ends on As20 alone, and not midway in a bond. In HSE06 the program warned that an end may lie above its minimum, which would make the barrier from it too low. In HSE06 the path passes a well of at least 1.10 eV, so it is more than one step, and only one of its tops was climbed. In HSE06 the path dips at least 0.60 eV under its end on that side of the top, so the barrier from that dip is higher. In r²SCAN another route's end, with the products placed otherwise, lies 0.25 eV under this one's, so the barrier from there is that much higher. The two paths differ in whether Al118–O183 changes, so some of the functionals' spread may come from that.", "HSE06": 0.63, "HISS": 0.79, "r²SCAN": 0.72, "RPBE": 0.58}, {"member": "a dangling bond on As, backed by one As, one Ga and one In, at H105, 1.3 Å into the In₀.₅Ga₀.₅As from interface 1, the upper As-terminated (001) face of In₀.₅Ga₀.₅As under Al₂O₃", "note": "In HSE06 and r²SCAN H248 ends on As104 alone, and not midway in a bond. In HSE06 and r²SCAN the top still has the start's bonds unstretched. They change between other images, where a top of their own wasn't climbed, and could be higher.", "HSE06": 0.78, "HISS": 0.81, "r²SCAN": 0.67, "RPBE": 0.62}, {"member": "a dangling bond on As, backed by one As, one Ga and one In, at H108, 1.4 Å into the In₀.₅Ga₀.₅As from interface 2, the lower As-terminated (001) face of In₀.₅Ga₀.₅As under Al₂O₃", "note": "In HSE06 and r²SCAN H248 ends on As7 alone, and not midway in a bond. In r²SCAN another route's start, with the reactants placed otherwise, lies 0.31 eV under this one's, so the barrier from there is that much higher.", "HSE06": 1.5, "HISS": 1.67, "r²SCAN": 1.35, "RPBE": 1.23}], "agreement": {"margin": 0.05, "all methods": {"on_each_member's_sign": {"agree": 4, "disagree": 0}, "on_each_pair's_order": {"agree": 5, "disagree": 0, "too_close_to_tell": 1}}, "HISS against HSE06": {"on_each_member's_sign": {"agree": 4, "disagree": 0}, "on_each_pair's_order": {"agree": 5, "disagree": 0, "too_close_to_tell": 1}, "mean_difference": 0.122, "mean_absolute_difference_as_percent_of_the_mean_size": 14.5, "mean_absolute_difference_in_changes_between_members_as_percent_of_their_mean_size": 14.0}, "r²SCAN against HSE06": {"on_each_member's_sign": {"agree": 4, "disagree": 0}, "on_each_pair's_order": {"agree": 5, "disagree": 0, "too_close_to_tell": 1}, "mean_difference": -0.055, "mean_absolute_difference_as_percent_of_the_mean_size": 11.8, "mean_absolute_difference_in_changes_between_members_as_percent_of_their_mean_size": 24.3}, "RPBE against HSE06": {"on_each_member's_sign": {"agree": 4, "disagree": 0}, "on_each_pair's_order": {"agree": 5, "disagree": 0, "too_close_to_tell": 1}, "mean_difference": -0.16, "mean_absolute_difference_as_percent_of_the_mean_size": 18.9, "mean_absolute_difference_in_changes_between_members_as_percent_of_their_mean_size": 20.6}}}, {"quantity": "the reaction energy, in eV", "methods_and_checks": ["Plane-wave PAW DFT, with waves that fade out about a cutoff of 510 eV and end at 561, the one k-point (¼, ¼, ¼) and 0.01 eV of Gaussian smearing. A learned potential proposed each route, and r²SCAN and HSE06 each relaxed its ends and its elastic band, unless a member's note says otherwise. The other hybrids are single points on HSE06's path, and the other functionals on r²SCAN's. Each member has its own lowest route, so the partner atoms can differ, as well as what the series changes. A route has a start and an end. Each is this route's own local minimum, with the reactants or the products side by side, and their lowest form can lie well under it. Against 10 measured activation energies of H₂'s reaction with dangling bonds and of the H's loss, with zero-point terms, HSE06 was 0.35 eV off on average (16% of their size). That missed our marks, but beat predicting no change between like cases. The others' mean misses were: HISS 0.36 eV (17%), r²SCAN 0.39 eV (18%). At the Si and Ge of a channel, its barriers counted from H₂ in the gas were on average 0.33 eV too low (21%), and its energies to free an H atom 0.48 eV too high (18%). Some of the measured barriers count from H₂ dissolved in the oxide, which could move that first error by 0.1 eV (6%) either way. Those are all in Si, SiGe, SiC or SiO₂, and no other material's, passivant's or step's energy was checked. On Al₂O₃ on As-terminated In₀.₅Ga₀.₅As(001): Its faces' As was allowed to bond to the film's metal but not to O, which sets a large dipole. Seven As atoms there are threefold. In HSE06 the film's bands, and probably its defects' levels with them, lie 1.7 eV lower against the channel than on a cation-terminated (001) face, and the barrier for electrons is 1.1 eV in place of 2.8. Measured barriers are nearer the latter."], "members": [{"member": "a dangling bond on As, backed by one Al, one Ga and one In, at H106, 1.1 Å into the In₀.₅Ga₀.₅As from interface 1, the upper As-terminated (001) face of In₀.₅Ga₀.₅As under Al₂O₃", "note": "In HSE06 and r²SCAN H248 ends on As87 alone, and not midway in a bond.", "HSE06": 0.83, "HISS": 0.89, "r²SCAN": 0.81, "RPBE": 0.76}, {"member": "a dangling bond on As, backed by one Al, one Ga and one In, at H107, 1.0 Å into the In₀.₅Ga₀.₅As from interface 2, the lower As-terminated (001) face of In₀.₅Ga₀.₅As under Al₂O₃", "note": "In HSE06 and r²SCAN H248 ends on As20 alone, and not midway in a bond. In HSE06 the program warned that an end may lie above its minimum, which would make the barrier from it too low. In HSE06 the path passes a well of at least 1.10 eV, so it is more than one step, and only one of its tops was climbed. In HSE06 the path dips at least 0.60 eV under its end on that side of the top, so the barrier from that dip is higher. In r²SCAN another route's end, with the products placed otherwise, lies 0.25 eV under this one's, so the barrier from there is that much higher. The two paths differ in whether Al118–O183 changes, so some of the functionals' spread may come from that.", "HSE06": 0.65, "HISS": 0.64, "r²SCAN": 0.63, "RPBE": 0.72}, {"member": "a dangling bond on As, backed by one As, one Ga and one In, at H105, 1.3 Å into the In₀.₅Ga₀.₅As from interface 1, the upper As-terminated (001) face of In₀.₅Ga₀.₅As under Al₂O₃", "note": "In HSE06 and r²SCAN H248 ends on As104 alone, and not midway in a bond. In HSE06 and r²SCAN the top still has the start's bonds unstretched. They change between other images, where a top of their own wasn't climbed, and could be higher.", "HSE06": 0.44, "HISS": 0.53, "r²SCAN": 0.43, "RPBE": 0.34}, {"member": "a dangling bond on As, backed by one As, one Ga and one In, at H108, 1.4 Å into the In₀.₅Ga₀.₅As from interface 2, the lower As-terminated (001) face of In₀.₅Ga₀.₅As under Al₂O₃", "note": "In HSE06 and r²SCAN H248 ends on As7 alone, and not midway in a bond. In r²SCAN another route's start, with the reactants placed otherwise, lies 0.31 eV under this one's, so the barrier from there is that much higher.", "HSE06": -0.82, "HISS": -0.84, "r²SCAN": -0.8, "RPBE": -0.78}], "agreement": {"margin": 0.05, "all methods": {"on_each_member's_sign": {"agree": 4, "disagree": 0}, "on_each_pair's_order": {"agree": 5, "disagree": 0, "too_close_to_tell": 1}}, "HISS against HSE06": {"on_each_member's_sign": {"agree": 4, "disagree": 0}, "on_each_pair's_order": {"agree": 6, "disagree": 0}, "mean_difference": 0.03, "mean_absolute_difference_as_percent_of_the_mean_size": 6.6, "mean_absolute_difference_in_changes_between_members_as_percent_of_their_mean_size": 7.8}, "r²SCAN against HSE06": {"on_each_member's_sign": {"agree": 4, "disagree": 0}, "on_each_pair's_order": {"agree": 6, "disagree": 0}, "mean_difference": -0.0075, "mean_absolute_difference_as_percent_of_the_mean_size": 2.6, "mean_absolute_difference_in_changes_between_members_as_percent_of_their_mean_size": 2.5}, "RPBE against HSE06": {"on_each_member's_sign": {"agree": 4, "disagree": 0}, "on_each_pair's_order": {"agree": 5, "disagree": 0, "too_close_to_tell": 1}, "mean_difference": -0.015, "mean_absolute_difference_as_percent_of_the_mean_size": 10.2, "mean_absolute_difference_in_changes_between_members_as_percent_of_their_mean_size": 12.0}}}, {"quantity": "the top's height over the separated reactants, with the site neutral, any molecule in the gas and any carrier at the band edge of In₀.₅Ga₀.₅As, in eV", "methods_and_checks": ["Plane-wave PAW DFT, with waves that fade out about a cutoff of 510 eV and end at 561, the one k-point (¼, ¼, ¼) and 0.01 eV of Gaussian smearing. A learned potential proposed each route, and r²SCAN and HSE06 each relaxed its ends and its elastic band, unless a member's note says otherwise. The other hybrids are single points on HSE06's path, and the other functionals on r²SCAN's. Each member has its own lowest route, so the partner atoms can differ, as well as what the series changes. A route has a start and an end. Each is this route's own local minimum, with the reactants or the products side by side, and their lowest form can lie well under it. Against 10 measured activation energies of H₂'s reaction with dangling bonds and of the H's loss, with zero-point terms, HSE06 was 0.35 eV off on average (16% of their size). That missed our marks, but beat predicting no change between like cases. The others' mean misses were: HISS 0.36 eV (17%), r²SCAN 0.39 eV (18%). At the Si and Ge of a channel, its barriers counted from H₂ in the gas were on average 0.33 eV too low (21%), and its energies to free an H atom 0.48 eV too high (18%). Some of the measured barriers count from H₂ dissolved in the oxide, which could move that first error by 0.1 eV (6%) either way. Those are all in Si, SiGe, SiC or SiO₂, and no other material's, passivant's or step's energy was checked. On Al₂O₃ on As-terminated In₀.₅Ga₀.₅As(001): Its faces' As was allowed to bond to the film's metal but not to O, which sets a large dipole. Seven As atoms there are threefold. In HSE06 the film's bands, and probably its defects' levels with them, lie 1.7 eV lower against the channel than on a cation-terminated (001) face, and the barrier for electrons is 1.1 eV in place of 2.8. Measured barriers are nearer the latter."], "members": [{"member": "a dangling bond on As, backed by one Al, one Ga and one In, at H106, 1.1 Å into the In₀.₅Ga₀.₅As from interface 1, the upper As-terminated (001) face of In₀.₅Ga₀.₅As under Al₂O₃", "note": "In HSE06 and r²SCAN H248 ends on As87 alone, and not midway in a bond.", "HSE06": 1.31, "HISS": 1.5, "r²SCAN": 1.24, "RPBE": 1.07}, {"member": "a dangling bond on As, backed by one Al, one Ga and one In, at H107, 1.0 Å into the In₀.₅Ga₀.₅As from interface 2, the lower As-terminated (001) face of In₀.₅Ga₀.₅As under Al₂O₃", "note": "In HSE06 and r²SCAN H248 ends on As20 alone, and not midway in a bond. In HSE06 the program warned that an end may lie above its minimum, which would make the barrier from it too low. In HSE06 the path passes a well of at least 1.10 eV, so it is more than one step, and only one of its tops was climbed. In HSE06 the path dips at least 0.60 eV under its end on that side of the top, so the barrier from that dip is higher. In r²SCAN another route's end, with the products placed otherwise, lies 0.25 eV under this one's, so the barrier from there is that much higher. The two paths differ in whether Al118–O183 changes, so some of the functionals' spread may come from that.", "HSE06": 1.29, "HISS": 1.43, "r²SCAN": 1.35, "RPBE": 1.3}, {"member": "a dangling bond on As, backed by one As, one Ga and one In, at H105, 1.3 Å into the In₀.₅Ga₀.₅As from interface 1, the upper As-terminated (001) face of In₀.₅Ga₀.₅As under Al₂O₃", "note": "In HSE06 and r²SCAN H248 ends on As104 alone, and not midway in a bond. In HSE06 and r²SCAN the top still has the start's bonds unstretched. They change between other images, where a top of their own wasn't climbed, and could be higher.", "HSE06": 1.23, "HISS": 1.34, "r²SCAN": 1.09, "RPBE": 0.96}, {"member": "a dangling bond on As, backed by one As, one Ga and one In, at H108, 1.4 Å into the In₀.₅Ga₀.₅As from interface 2, the lower As-terminated (001) face of In₀.₅Ga₀.₅As under Al₂O₃", "note": "In HSE06 and r²SCAN H248 ends on As7 alone, and not midway in a bond. In r²SCAN another route's start, with the reactants placed otherwise, lies 0.31 eV under this one's, so the barrier from there is that much higher.", "HSE06": 1.0, "HISS": 1.18, "r²SCAN": 0.86, "RPBE": 0.71}], "agreement": {"margin": 0.05, "all methods": {"on_each_member's_sign": {"agree": 4, "disagree": 0}, "on_each_pair's_order": {"agree": 5, "disagree": 1}}, "HISS against HSE06": {"on_each_member's_sign": {"agree": 4, "disagree": 0}, "on_each_pair's_order": {"agree": 5, "disagree": 0, "too_close_to_tell": 1}, "mean_difference": 0.155, "mean_absolute_difference_as_percent_of_the_mean_size": 12.8, "mean_absolute_difference_in_changes_between_members_as_percent_of_their_mean_size": 28.3}, "r²SCAN against HSE06": {"on_each_member's_sign": {"agree": 4, "disagree": 0}, "on_each_pair's_order": {"agree": 5, "disagree": 0, "too_close_to_tell": 1}, "mean_difference": -0.0725, "mean_absolute_difference_as_percent_of_the_mean_size": 8.5, "mean_absolute_difference_in_changes_between_members_as_percent_of_their_mean_size": 67.7}, "RPBE against HSE06": {"on_each_member's_sign": {"agree": 4, "disagree": 0}, "on_each_pair's_order": {"agree": 5, "disagree": 0, "too_close_to_tell": 1}, "mean_difference": -0.198, "mean_absolute_difference_as_percent_of_the_mean_size": 16.8, "mean_absolute_difference_in_changes_between_members_as_percent_of_their_mean_size": 93.9}}}]}